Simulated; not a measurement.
{"formula": "La2SnN", "space_group": "Cccm", "property": "electric field gradients and quadrupole couplings", "method": {"name": "r²SCAN+rVV10", "program": "dft", "known_error": "In our tests on 74 crystals, 83 quadrupole couplings of various elements lay typically 10% from the measured ones, and within 25% four times in five, though small ones can be far off."}, "notes": ["The gradients are for atoms at rest. Vzz is the tensor's principal value of largest size. A coupling is the size of eQVzz/h, for the isotope's tabulated quadrupole moment Q (Stone, IAEA, INDC(NDS)-0833, 2021).", "Spin–orbit coupling is left out, which can move the gradients at and beside Sn. In our tests it moved some heavy elements' by next to nothing, and Bi's in Bi₂Se₃ by over half."], "caution": "Some of these results are doubtful; see the notes after them.", "structure": {"cell": {"a": 5.403, "b": 14.114, "c": 5.989}, "sites": [["La", "8l", 0.207, 0.9007, 0], ["Sn", "4e", 0.25, 0.25, 0], ["N", "4a", 0, 0, 0.25]], "relaxed_in": "r²SCAN+rVV10", "starting_structure": "a calculated one from the Alexandria database"}, "values": {"sites": {"La": {"Vzz_1e21_V_per_m2": 23.3, "asymmetry": 0.65, "isotope": "139La", "quadrupole_coupling_size_MHz": 116, "highest_NQR_line_MHz": 23.7}, "Sn": {"Vzz_1e21_V_per_m2": -19.2, "asymmetry": 0.64}, "N": {"Vzz_1e21_V_per_m2": -1.42, "asymmetry": 0.69, "Vzz_axis": "along c", "isotope": "14N", "quadrupole_coupling_size_MHz": 0.701, "highest_NQR_line_MHz": 0.647}}}, "ground_state": {"method": "r²SCAN+rVV10", "program": "dft", "energy_above_hull_meV_per_atom": 136, "magnetic_order": "none"}, "notes_on_the_results": {"notes": ["By Löwdin's projections, N's p orbital along the axis of Vzz holds 1.35 electrons, and the two across it 1.34 each on average. These counts move charge from anions to cations, so they compare only between sites with like neighbours, and to about 0.03 electron. In our tests an imbalance of under 0.2 electron followed the gradient poorly.", "At La and Sn, a coarser mesh of k-points may change the gradient by up to a quarter, or by 0.04 × 10²¹ V/m² where it is small."]}, "run_times": {"this_property": ["r²SCAN+rVV10 single point with electric field gradients, 2 runs (8 atoms): 11 s (864 k-points) and 13 s (1,728 k-points) on 16 vCPUs (AMD EPYC).", "r²SCAN+rVV10 single point (8 atoms, 420 k-points): 13 s on 16 vCPUs (Intel Xeon).", "Together these used 9.9 vCPU-minutes."]}}